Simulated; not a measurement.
{"formula": "CsBe2(HPO4)(PO4)", "space_group": "P-1", "property": "band gap under pressure", "method": {"name": "r²SCAN, from cells of slightly less and more volume with the shape and atoms relaxed, at 0 K", "program": "dft", "known_error": "In our tests of r²SCAN on nine mostly stiff crystals without moments, the gap's dE/d ln V was on average 1.0 eV from the measured one and its dE/dP 7 meV per GPa, though a soft crystal's error per GPa can be many times that."}, "notes": ["The remaining notes are on the crystal's structure and ground state.", "The gap in r²SCAN is typically 20 to 30% too narrow, by our tests."], "values": {"gap_slope_with_pressure_meV_per_GPa": 114, "gap_slope_with_log_volume_eV": -6.18, "least_direct_gap_slope_with_log_volume_eV": -6.35, "hydrostatic_bulk_modulus_GPa": 54.0}, "structure": {"cell": {"a": 4.896, "b": 10.746, "c": 13.047, "alpha": 92.51, "beta": 92.49, "gamma": 91}, "sites": [["Cs", "2i", 0.2337, 0.2445, 0.3292], ["Cs", "2i", 0.2455, 0.7778, 0.1548], ["Be", "2i", 0.1659, 0.4317, 0.0429], ["Be", "2i", 0.2203, 0.9533, 0.8718], ["Be", "2i", 0.2877, 0.3314, 0.6644], ["Be", "2i", 0.316, 0.9351, 0.4626], ["H", "2i", 0.2303, 0.5034, 0.5493], ["H", "2i", 0.3311, 0.7251, 0.845], ["P", "2i", 0.1869, 0.0563, 0.6628], ["P", "2i", 0.2216, 0.6692, 0.457], ["P", "2i", 0.2778, 0.1534, 0.0425], ["P", "2i", 0.326, 0.5209, 0.84], ["O", "2i", 0.0809, 0.3651, 0.568], ["O", "2i", 0.091, 0.0957, 0.1187], ["O", "2i", 0.1106, 0.9733, 0.373], ["O", "2i", 0.1521, 0.517, 0.937], ["O", "2i", 0.1965, 0.288, 0.0218], ["O", "2i", 0.2301, 0.1922, 0.6986], ["O", "2i", 0.2257, 0.4226, 0.7619], ["O", "2i", 0.2591, 0.8014, 0.5029], ["O", "2i", 0.2731, 0.9718, 0.7485], ["O", "2i", 0.2746, 0.0814, 0.939], ["O", "2i", 0.2741, 0.652, 0.7955], ["O", "2i", 0.3112, 0.5884, 0.5501], ["O", "2i", 0.3628, 0.0324, 0.5664], ["O", "2i", 0.3748, 0.4927, 0.1277], ["O", "2i", 0.3972, 0.645, 0.3657], ["O", "2i", 0.4254, 0.8417, 0.9095]], "relaxed_in": "r²SCAN", "starting_structure": "a calculated one from the Materials Project"}, "ground_state": {"method": "r²SCAN", "program": "dft", "energy_above_hull_meV_per_atom": 0, "band_gap_eV": 6.44, "magnetic_order": "none"}, "notes_on_the_results": {"notes": ["With 2% less and more volume (steps of 0.02 in ln V), and the shape and atoms relaxed, the pressure changes by +1.11 and −1.05 GPa, which is a bulk modulus of 54.0 GPa. Each 1% of volume changes a by 0.39%, b by 0.23% and c by 0.39%, and the angles too.", "The r²SCAN gap changes by +119 meV when squeezed and by −128 meV when stretched, so dE/d ln V is −6.18 eV and dE/dP is 114.4 meV per GPa.", "The least direct gap changes by +126 meV when squeezed and by −128 meV when stretched, so its dE/d ln V is −6.35 eV and its dE/dP is 117.5 meV per GPa."]}, "run_times": {"this_property": ["r²SCAN relaxation in a fixed cell, 9 runs (56 atoms, 64 k-points): from 53 s (4 steps) to 97 s (7 steps) on 16 vCPUs (AMD EPYC), summing to 11 min.", "r²SCAN single point with band energies, 3 runs (56 atoms, 16 k-points, bands at 32 k-points): 18 to 26 s each on 16 vCPUs (AMD EPYC), summing to 65 s.", "Together these used 3.2 vCPU-hours."]}}